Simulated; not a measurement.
{"formula": "Rb2Ga2O(PO4)2", "space_group": "P-1", "property": "Bader charges", "method": {"name": "r²SCAN, with Bader's analysis of the density", "program": "our DFT code", "known_error": "In our tests on over 100 crystals, our DFT code's and VASP's mean charges of an element differed by 0.01 e in the median, and by about 0.3 e at most, in perchlorates, where our DFT code's match a calculation with all the electrons."}, "notes": ["Sites are numbered by element in the order of the structure's list, and are given only where an element's atoms differ by 0.05 e or more.", "A Bader charge is not an oxidation state: in a salt it's usually smaller, and in an alloy it also counts how the atoms share the space.", "Our own script averages the atoms' charges, and gives any maximum of the density on a bond between two like atoms of a non-metal or metalloid to those atoms.", "The remaining notes are on the crystal's structure and ground state.", "The gap in r²SCAN is typically 20 to 30% too narrow, by our tests."], "values": {"mean_charges_e": {"Rb": 0.9, "Ga": 2.02, "P": 3.87, "O": -1.51}, "charges_of_unlike_sites_e": {"O1": -1.36, "O2": -1.51, "O3": -1.51, "O4": -1.57, "O5": -1.52}, "mean_basin_volumes_Å3": {"Rb": 27.4, "Ga": 8.6, "P": 2.8, "O": 17.4}}, "structure": {"cell": {"a": 4.864, "b": 7.173, "c": 7.676, "alpha": 97.12, "beta": 107.31, "gamma": 108.57}, "sites": [["Rb", "2i", 0.2106, 0.8065, 0.6533], ["Ga", "2i", 0.172, 0.2456, 0.9735], ["P", "2i", 0.3815, 0.6582, 0.2411], ["O", "1a", 0, 0, 0], ["O", "2i", 0.0586, 0.6728, 0.216], ["O", "2i", 0.326, 0.4282, 0.2045], ["O", "2i", 0.3896, 0.226, 0.5677], ["O", "2i", 0.4751, 0.7419, 0.0798]], "relaxed_in": "r²SCAN", "starting_structure": "a calculated one from the Open Quantum Materials Database"}, "ground_state": {"method": "r²SCAN", "program": "our DFT code", "energy_above_hull_meV_per_atom": 10, "magnetic_order": "none"}, "run_times": {"this_property": ["Our DFT code, r²SCAN single point with Bader charges (15 atoms, 192 k-points): 8 s on 16 vCPUs (AMD EPYC)."]}}